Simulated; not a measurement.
{"formula": "ScHf3Si4", "space_group": "Pm", "property": "surface energy and work function", "of": {"face": "(1 0 0)", "terminations": ["HfSi, with Si at 1.20 Å beneath it as cut", "ScSi, with Si at 1.20 Å beneath it as cut"]}, "method": {"name": "r²SCAN on a slab", "program": "dft", "known_error": "In our r²SCAN tests, work functions were 0.2 eV too low on average and up to 0.7 (37 faces of 16 crystals), and five elements' mean surface energies within 21% of measurement; compounds' are untested."}, "notes": ["The surface stress is rough: in our test on one face of a metal, it went from 0.8 to 1.9 N/m with the mesh and the thickness.", "The cut breaks 15.4 Hf–Si (2.73 to 2.89 Å), 15.4 Sc–Hf (3.37 to 3.40 Å), 7.7 Hf–Hf (3.40 Å), 7.7 Sc–Si (2.72 to 2.92 Å) and 7.7 Si–Si (2.43 Å) bonds per nm², for the two new faces together.", "The slab's two sides differ, so its energy and stress are their means, and any pair of numbers is in the order of the terminations.", "The slab is bare and stoichiometric. A learned potential (PET-OMat) chose its cut and starting positions, from which r²SCAN relaxed it, with its middle held. A reconstruction may have been missed, and no other thickness was tried.", "The values leave out spin–orbit coupling."], "values": {"mean_surface_energy_J_per_m2": 1.75, "work_function_eV": [3.79, 3.57], "mean_tensile_surface_stress_averaged_over_directions_N_per_m": 0.9, "outer_atoms_move_out_from_slab_middle_A": [{"Hf": -0.15, "Si": 0.02}, {"Si": -0.01, "Sc": -0.06}]}, "structure": {"cell": {"a": 5.259, "b": 3.728, "c": 6.987, "beta": 90.35}, "sites": [["Sc", "1a", 0, 0, 0], ["Hf", "1a", 0.254, 0, 0.5013], ["Hf", "1b", 0.4981, 0.5, 0.1495], ["Hf", "1b", 0.7486, 0.5, 0.6443], ["Si", "1a", 0.514, 0, 0.8653], ["Si", "1a", 0.7368, 0, 0.3663], ["Si", "1b", 0.0121, 0.5, 0.2829], ["Si", "1b", 0.2348, 0.5, 0.7825]], "relaxed_in": "r²SCAN", "starting_structure": "a calculated one from the Materials Project", "slab": {"atoms": 24, "thickness_A": 15.8, "surface_cell": {"a": 3.73, "b": 6.99, "gamma": 90.0}}}, "ground_state": {"method": "r²SCAN", "program": "dft", "energy_above_hull_meV_per_atom": 13, "magnetic_order": "none"}, "run_times": {"this_property": ["The learned potential PET-OMat, first guess at the structure, which DFT may not use (8 atoms): 10 s on 4 vCPUs (Intel Xeon).", "The learned potential PET-OMat, screening and relaxations of candidate slabs, 3 runs (at most 112 atoms): from 43 s (1 face) to 2.5 min (15 faces) on 16 vCPUs, summing to 3.9 min.", "r²SCAN relaxation in a fixed cell (40 atoms, 28 k-points, cell with vacuum, 6 steps): 6 s on one H100 GPU.", "r²SCAN single point (40 atoms, 66 k-points, cell with vacuum): 7 s on one H100 GPU.", "r²SCAN single point (8 atoms, 1,716 k-points): 35 s on 16 vCPUs (AMD EPYC).", "r²SCAN single point (8 atoms, 1,560 k-points): 90 s on 4 vCPUs (Intel Xeon 6975P-C).", "r²SCAN relaxation in a fixed cell, 2 runs (cell with vacuum): 24 s (16 atoms, 70 k-points, 5 steps) and 90 s (32 atoms, 40 k-points, 6 steps) on 16 vCPUs.", "r²SCAN relaxation in a fixed cell (24 atoms, 60 k-points, cell with vacuum, 6 steps): 2.0 min on 4 vCPUs (Intel Xeon 6975P-C).", "r²SCAN single point, 5 runs: from 15 s (16 atoms, 165 k-points, cell with vacuum) to 2.0 min (32 atoms, 90 k-points, cell with vacuum) on 16 vCPUs, summing to 4.3 min.", "Together these used 3.1 vCPU-hours and 13 s of an H100.", "These runs were for 4 cuts of its faces together."]}}